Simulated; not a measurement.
{"formula": "LaS", "space_group": "Fm-3m", "property": "the elastic constants, and the bulk, shear and Young's moduli", "method": {"name": "small strains, starting from the crystal as relaxed in optB86b-vdW", "program": "VASP 6.6.1", "run_in": "optB86b-vdW", "as_run": ["VASP strained the relaxed crystal, in optB86b-vdW."], "in_general": "The cell is strained slightly along each independent direction, its atoms are relaxed, and the elastic constants are read from the stresses, in the ground state's own method and magnetic order. The moduli are Hill's means for a dense polycrystal at 0 K. They say how a perfect crystal gives at first, and nothing of when it yields or breaks. Our DFT code, VASP or ABINIT gives the forces and stresses, and our own scripts fit the constants to them. Outside our DFT code they also relax the atoms, and they correct VASP's stress for its cutoff."}, "notes": ["VASP strained the relaxed crystal, in optB86b-vdW."], "caution": "Some of these results are doubtful; see the notes after them.", "values": {"bulk_modulus_in_GPa": 87, "shear_modulus_in_GPa": 41, "Young's_modulus_in_GPa": 107}, "structure": {"cell": {"a": 5.845}, "sites": [["La", "4a", 0, 0, 0], ["S", "4b", 0.5, 0.5, 0.5]], "relaxed_in": "optB86b-vdW", "starting_structure": "a measured one from the Crystallography Open Database"}, "notes_on_the_results": {"notes": ["Elastic constants in GPa (atoms relaxed under strains of about 2%): C₁₁ = 213, C₁₂ = 23.4, C₄₄ = 21.9.", "A polycrystal, by Hill's mean: bulk modulus 86.7 GPa, shear modulus 41.3 GPa, Young's modulus 107 GPa, Poisson's ratio 0.29. The crystal is so anisotropic that the mean is only a rough guide, since Reuss's and Voigt's bounds put the shear modulus between 31.6 and 51.1 GPa."]}, "run_times": {"this_calculation": ["The learned potential PET-OMat, finite-difference Hessian to precondition DFT's relaxation, 2 runs (2 atoms): 1 s each on 4 vCPUs (AMD EPYC).", "VASP, optB86b-vdW relaxation in a fixed cell for the elastic constants, 2 runs (2 atoms, 20×20×20 k-mesh, 1 step): 1.8 to 2.3 min each on 16 vCPUs.", "Together these used 65 vCPU-minutes."]}}